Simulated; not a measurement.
{"formula": "Ba4AuSe3", "space_group": "Pmmm", "property": "electric field gradients and quadrupole couplings", "method": {"name": "r²SCAN+rVV10", "program": "dft", "known_error": "These runs use the DFT code's usual PAW data, as the ground state did."}, "notes": ["The gradients are for atoms at rest. Vzz is the tensor's principal value of largest size. A coupling is the size of eQVzz/h, for the isotope's tabulated quadrupole moment Q (Stone, IAEA, INDC(NDS)-0833, 2021). A site's number counts its element's sites in the structure's order.", "Spin–orbit coupling is left out, which can move the gradients at and beside Au. In our tests it moved some heavy elements' by next to nothing, and Bi's in Bi₂Se₃ by over half.", "The gradients are those of the magnetic state, whose order, uneven filling of the orbitals or slight distortion can give a site a gradient or an asymmetry that the structure's symmetry forbids. Where it makes a site's atoms differ, the largest is given. An NQR line leaves out the hyperfine field of that order, which would split it."], "caution": "Some of these results are doubtful; see the notes after them.", "values": {"sites": {"Ba1": {"Vzz_1e21_V_per_m2": 10.3, "asymmetry": 0.03, "isotope": "137Ba", "quadrupole_coupling_size_MHz": 59.0, "highest_NQR_line_MHz": 29.5}, "Ba2": {"Vzz_1e21_V_per_m2": -0.56, "asymmetry": 0.03, "isotope": "137Ba", "quadrupole_coupling_size_MHz": 3.21, "highest_NQR_line_MHz": 1.6}, "Ba3": {"Vzz_1e21_V_per_m2": 5.88, "asymmetry": 0.44, "isotope": "137Ba", "quadrupole_coupling_size_MHz": 33.6, "highest_NQR_line_MHz": 17.3}, "Au": {"Vzz_1e21_V_per_m2": -13.4, "asymmetry": 0.52, "Vzz_axis": "along a", "isotope": "197Au", "quadrupole_coupling_size_MHz": 177, "highest_NQR_line_MHz": 92.4}, "Se1": {"Vzz_1e21_V_per_m2": 1.74, "asymmetry": 0.4}, "Se2": {"Vzz_1e21_V_per_m2": -0.29, "asymmetry": 0.4}}}, "structure": {"cell": {"a": 4.636, "b": 6.592, "c": 9.468}, "sites": [["Ba", "1a", 0, 0, 0], ["Ba", "1c", 0, 0, 0.5], ["Ba", "2t", 0.5, 0.5, 0.2556], ["Au", "1e", 0, 0.5, 0], ["Se", "1g", 0, 0.5, 0.5], ["Se", "2s", 0.5, 0, 0.2515]], "relaxed_in": "r²SCAN+rVV10", "starting_structure": "a calculated one from the Open Quantum Materials Database"}, "ground_state": {"method": "r²SCAN+rVV10", "program": "dft", "energy_above_hull_meV_per_atom": 83, "magnetic_order": "ferromagnetic", "kind_of_order_is_decided_in_this_method": false}, "notes_on_the_results": {"notes": ["At Au, a coarser mesh of k-points changes the gradient by 6%.", "By Löwdin's projections in the DFT code, Au's d orbitals hold 9.74 electrons, and dxy + dx²−y² − (dxz + dyz)/2 − dz² is −0.01, with z along the axis of Vzz. These counts move charge from anions to cations, so they compare only between sites with like neighbours, and to about 0.03 electron. A positive imbalance makes Vzz more positive, but uneven p orbitals, which aren't counted, often outweigh it.", "The gradient at Au is less sure than the known error says. Those of linear gold(I) were 11 to 38% too small, and those of square-planar gold(III) up to 1.9 mm/s off, most of all where the measured one is near zero.", "At Ba1, Ba2, Ba3, Se1 and Se2, a coarser mesh of k-points may change the gradient by up to a quarter, or by 0.04 × 10²¹ V/m² where it is small.", "The remaining notes are on the crystal's structure and ground state.", "The magnetic order is undecided, since no order with opposed spins was tried. DFT often gives a metal weak moments that the real one lacks, so this one's may not be real."]}, "run_times": {"this_property": ["r²SCAN+rVV10 single point with electric field gradients (8 atoms, 1,400 k-points, spin-polarised): 3.1 min on 16 vCPUs (Intel Xeon).", "r²SCAN+rVV10 single point with electric field gradients on a coarser k-mesh as a check (8 atoms, 630 k-points, spin-polarised): 1.9 min on 16 vCPUs (Intel Xeon).", "r²SCAN+rVV10 single point (8 atoms, 320 k-points, spin-polarised): 46 s on 16 vCPUs (AMD EPYC).", "Together these used 93 vCPU-minutes."]}}